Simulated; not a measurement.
{"formula": "SrSn2I6", "space_group": "C2/m", "property": "one free layer's structure and bands, and the energy to peel it off the crystal", "method": {"name": "r²SCAN+rVV10, with HSE06 for the gap that is marked so", "program": "dft", "known_error": "In our tests its exfoliation energies lay within the wide scatter of measurements for three crystals and 35% under the one measurement for a fourth, the gaps of 11 monolayers were on average a fifth narrower than tunnelling spectra give on a substrate (which itself narrows them), and the ionisation energies of three dichalcogenides were within 0.15 eV of the usual values on a substrate, so that with the narrow gaps their affinities came out 0.4 to 0.6 eV too large, while wide-gap BN's ionisation energy was 1.5 eV too small. Those tests were all without HSE06."}, "notes": ["Here k is in the reciprocal vectors of the layer's cell.", "The layer's other figures leave out spin–orbit coupling.", "The shortest contact between the crystal's layers is I–I.", "The layer was relaxed with about 14 Å of vacuum between its images, keeping its symmetry, and wasn't tested for distortions or unstable vibrations. Its cell is converged to about 0.3% by its stress, with any steps made between relaxations in fixed cells.", "The space group and the ground state are the bulk crystal's, as are the sizes of the errors in the later notes, though their warnings about the method hold for the layer too.", "The remaining notes are on the crystal's structure and ground state.", "The gap of a halide in r²SCAN+rVV10 is typically 25 to 35% too narrow, by our tests.", "With spin–orbit coupling a gap in r²SCAN+rVV10 is usually too narrow, so it needn't be nearer the real one than the gap without."], "caution": "Some of these results are doubtful; see the notes after them.", "structure": {"free_layer": {"layer_group_in_its_standard_setting": "c2/m11", "cell": {"a": 4.57, "b": 12.126, "gamma": 100.86}, "columns": ["element", "x", "y", "height_Å"], "atoms": [["Sr", 0.0, 0.0, 0.0], ["Sn", 0.6687, 0.3373, -0.006], ["Sn", 0.3313, 0.6627, 0.006], ["I", 0.5592, 0.1183, -1.855], ["I", 0.2228, 0.4456, -1.834], ["I", 0.8854, 0.7708, -1.821], ["I", 0.1146, 0.2292, 1.821], ["I", 0.7772, 0.5544, 1.834], ["I", 0.4409, 0.8817, 1.855]], "relaxed_in": "r²SCAN+rVV10"}, "bulk_crystal": {"cell": {"a": 19.247, "b": 4.57, "c": 8.811, "beta": 99.65}, "sites": [["Sr", "2a", 0, 0, 0], ["Sn", "4i", 0.3317, 0, 0.6609], ["I", "4i", 0.1725, 0, 0.0878], ["I", "4i", 0.1644, 0, 0.5919], ["I", "4i", 0.4998, 0, 0.7368]], "relaxed_in": "r²SCAN+rVV10", "starting_structure": "a calculated one from the Alexandria database"}}, "values": {"exfoliation_energy_meV_per_Å2": 10.7, "exfoliation_energy_meV_per_atom": 65, "layer_band_gap_eV": 2.61, "layer_gap_is_direct": false, "layer_least_direct_gap_eV": 2.78, "layer_valence_top_at": "a point near k = (0.13, 0.44)", "layer_conduction_bottom_at": "Γ", "layer_band_gap_hse06_eV": 2.99, "layer_band_gap_with_spin_orbit_eV": 2.46, "layer_ionisation_energy_eV": 6.16, "layer_electron_affinity_eV": 3.55, "layer_magnetic_order": "none", "layer_thickness_between_outermost_nuclei_Å": 3.71, "layer_strain_when_freed_percent": 0.0, "layer_spacing_in_the_crystal_Å": 7.02, "shortest_contact_between_layers_Å": 4.17}, "ground_state": {"method": "r²SCAN+rVV10", "program": "dft", "energy_above_hull_meV_per_atom": 8, "magnetic_order": "none"}, "notes_on_the_results": {"notes": ["Where the edges lie is less sure than the gap, since other valleys may come close.", "In HSE06, by the DFT code, at the same positions and without spin–orbit coupling, the layer's gap is 2.99 eV, indirect by 0.18 eV. The crystal's gap in HSE06 is 2.83 eV.", "In the DFT code's r²SCAN+rVV10, the layer's gap is 2.46 eV with spin–orbit coupling and 2.61 eV without."]}, "run_times": {"this_property": ["r²SCAN+rVV10 single point, 10 runs (9 atoms): from 9 s (40 k-points) to 18 s (10 k-points, cell with vacuum) on 4 vCPUs, summing to 2.4 min.", "r²SCAN+rVV10 relaxation in a fixed cell, 3 runs (9 atoms, 10 k-points, cell with vacuum, 4 steps): 10 to 17 s each on 16 vCPUs (Intel Xeon), summing to 38 s.", "r²SCAN+rVV10 single point with band energies, 6 runs (9 atoms, 10 k-points, cell with vacuum): from 7 s (bands at 15 k-points) to 80 s (bands at 77 k-points) on 16 vCPUs, summing to 2.8 min.", "HSE06 single point with band energies (9 atoms, 5 k-points, bands at 5 k-points, cell with vacuum): 14 s on 32 vCPUs (AMD EPYC).", "HSE06 single point with band energies (9 atoms, 30 k-points, bands at 3 k-points): 12 s on 16 vCPUs (AMD EPYC).", "r²SCAN+rVV10+SOC single point with band energies, 2 runs (9 atoms, 10 k-points, cell with vacuum): 33 s (with a search for the band edges over many further k-points) and 38 s (bands at 14 k-points) on 16 vCPUs (Intel Xeon).", "Together these used 94 vCPU-minutes."]}}